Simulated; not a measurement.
{"formula": "AgP2O6", "space_group": "Cmcm", "property": "lattice thermal conductivity", "of": {"temperature_K": 300}, "method": {"name": "the phonons' Boltzmann equation with three-phonon, four-phonon and isotope scattering but none by spins, and wave-like tunnelling between branches, on forces from r²SCAN", "program": "The DFT code, phono3py 4.13 and FourPhonon 1.3, with our own scripts for the force constants and the isotopes' scattering", "known_error": "In our test of r²SCAN near 300 K on 44 crystals that are bonded in three dimensions, it lay typically 13% above single crystals' measured values and 50% above polycrystals', and one in ten was off by a factor of 2. None of those was a metal or a magnet, or held hydrogen. Our tests used an earlier version of our scripts."}, "notes": ["The crystal is taken as perfectly ordered, and any mixing of its elements on one kind of site, as in a solid solution, would usually lower the conductivity, and greatly if their masses differ widely.", "The conductivity is a mean over directions, for the perfect lattice as it is at 0 K, whether or not that survives to this temperature.", "The force constants were fitted to the forces in 40 randomly displaced supercells, with Born charges found by perturbation theory with PBEsol+U, on the crystal as relaxed in that, with a U of 5 eV on Ag.", "The forces are those of the antiferromagnetic state that was calculated, at 0 K. Heat that the spins carry is left out, and so is their scattering of phonons. That scattering would lower the lattice's part, above all where the spins are disordered. In our test at 300 K, MnF₂, MnO and MnTe, and NiO and Fe₂O₃ with a U, came out at 0.7 to 1.4 times their measured conductivities, but Cr₂O₃ at 3.4 times.", "The strongest bonds set the cubic forces' share, which says little of a loosely held atom.", "The carriers' medians are weighted by the heat that each mode carries, and that of the free path needn't be the product of the other two. These medians follow whichever modes still carry the heat, so more scattering can raise them.", "The carriers' speed along a direction is only its part that way, and the figures that name no direction are of the mean.", "Branches are counted from the lowest at each wavevector.", "The phonons' mesh has 450 wavevectors, and a listed mode's share of the heat is that of all its equivalent wavevectors together. The modes nearest Γ also stand for the longer waves that the mesh misses, so their shares, and those of the lowest frequencies, depend on the mesh. The four-phonon rates are sampled at random, so the lifetime and share of a mode that is scattered mostly that way can be far off.", "Tunnelling between branches is in the conductivity, and is left out of the shares of the heat and of the medians.", "An element's sites are numbered in the order in which the structure lists them.", "The heat capacity and the diffusivity too are the vibrations' alone.", "Wavevectors q are in the reciprocal axes of the conventional cell.", "The remaining notes are on the crystal's structure and ground state.", "r²SCAN can choose the wrong magnetic order, or give one to a crystal that really has none."], "caution": "Some of these results are doubtful; see the notes after them.", "structure": {"cell": {"a": 10.102, "b": 9.009, "c": 4.985}, "sites": [["Ag", "4c", 0, 0.115, 0.25], ["P", "8g", 0.2176, 0.4134, 0.25], ["O", "8e", 0.3452, 0, 0], ["O", "8g", 0.1346, 0.9259, 0.25], ["O", "8g", 0.1655, 0.2589, 0.25]], "relaxed_in": "r²SCAN", "starting_structure": "a calculated one from the Open Quantum Materials Database"}, "values": {"conductivity_W_per_m_K": 5.6, "conductivity_by_axis_W_per_m_K": {"a": 3.4, "b": 4.1, "c": 9.3}, "isotopically_pure_conductivity_W_per_m_K": 5.6, "conductivity_in_100_nm_grains_W_per_m_K": 4.9, "conductivity_by_axis_within_one_100_nm_grain_W_per_m_K": {"a": 3.0, "b": 3.4, "c": 8.5}, "frequency_below_which_heat_is_carried_in_100_nm_grains_cm-1": {"50%": 116, "90%": 419}, "percent_of_heat_by_the_lowest_three_branches_in_100_nm_grains": 31, "lattice_thermal_diffusivity_mm2_per_s": 2.6, "isochoric_heat_capacity_MJ_per_m3_K": 2.14, "heat_carriers": {"median_free_path_nm": 7.6, "median_speed_km_per_s": 3.0, "median_lifetime_ps": 2.3, "percent_of_heat_capacity_that_carries_half_the_heat": 6.1}, "heat_carriers_along_the_best_direction": {"median_speed_km_per_s": 3.3, "median_lifetime_ps": 1.3, "percent_of_heat_capacity_that_carries_half_the_heat": 3.8}, "heat_carriers_along_the_worst_direction": {"median_speed_km_per_s": 2.0, "median_lifetime_ps": 3.5, "percent_of_heat_capacity_that_carries_half_the_heat": 1.5}, "frequency_below_which_heat_is_carried_cm-1": {"50%": 103, "90%": 380}, "percent_of_heat_by_frequency_cm-1": {"0 to 100": 45, "100 to 200": 31, "200 to 300": 12, "300 to 400": 3, "400 to 500": 5, "500 to 600": 2, "over 600": 3}, "percent_of_heat_by_branch": {"1": 15, "2": 12, "3": 10, "4": 2, "5": 2, "6": 6, "7 to 54": 53}, "modes_that_carry_the_most_heat": [{"branch": 3, "at": "q = (1/5, 1/5, 1/9)", "equivalent_wavevectors": 8, "frequency_cm-1": 64, "speed_km_per_s": 4.0, "lifetime_ps": 8.1, "percent_of_heat": 1.2}, {"branch": 3, "at": "q = (0, 1/5, 0)", "equivalent_wavevectors": 2, "frequency_cm-1": 41, "speed_km_per_s": 5.2, "lifetime_ps": 14, "percent_of_heat": 1.2}, {"branch": 1, "at": "q = (1/5, 0, 2/9)", "equivalent_wavevectors": 4, "frequency_cm-1": 44, "speed_km_per_s": 5.1, "lifetime_ps": 11, "percent_of_heat": 1.2}, {"branch": 1, "at": "q = (1/5, 1/5, 0)", "equivalent_wavevectors": 4, "frequency_cm-1": 25, "speed_km_per_s": 3.0, "lifetime_ps": 22, "percent_of_heat": 1.0}, {"branch": 3, "at": "q = (0, 1/5, 1/9)", "equivalent_wavevectors": 4, "frequency_cm-1": 56, "speed_km_per_s": 4.0, "lifetime_ps": 11, "percent_of_heat": 0.9}, {"branch": 1, "at": "q = (0, 1/5, 1/9)", "equivalent_wavevectors": 4, "frequency_cm-1": 27, "speed_km_per_s": 3.5, "lifetime_ps": 14, "percent_of_heat": 0.9}, {"branch": 3, "at": "q = (1/5, 0, 1/9)", "equivalent_wavevectors": 4, "frequency_cm-1": 45, "speed_km_per_s": 4.0, "lifetime_ps": 11, "percent_of_heat": 0.9}, {"branch": 1, "at": "q = (1/5, 0, 1/9)", "equivalent_wavevectors": 4, "frequency_cm-1": 34, "speed_km_per_s": 3.3, "lifetime_ps": 15, "percent_of_heat": 0.9}], "heat_capacity_weighted_anharmonic_linewidth_percent_of_frequency": 2.1, "cubic_forces_at_classical_thermal_displacements_percent_of_harmonic": 14, "four_phonon_percent_of_heat_carrying_phonons_scattering": 26, "tunnelling_percent_of_conductivity": 9}, "ground_state": {"method": "r²SCAN", "program": "dft", "energy_above_hull_meV_per_atom": 0, "magnetic_order": "antiferromagnetic"}, "notes_on_the_results": {"notes": ["The Born charges and ε∞ were averaged over the lattice's symmetry, which moved the charges by up to 3% of the largest one.", "The isotopes' scattering is by Tamura's formula, with each atom's density of modes from our own sum over 18,518 wavevectors, in place of phono3py's widths.", "The conductivity would be 57% higher without four-phonon scattering, and 4% lower in the relaxation-time approximation. The rise without four-phonon scattering is more than those collisions' share suggests, partly since it rests on modes with little other scattering, which are sampled coarsely.", "Our own correction for the longest sound waves, which phono3py's mesh samples poorly, gives 5% of the conductivity.", "The grains' walls are taken to scatter every phonon. The conductivity in grains includes 0.48 W/(m K) of tunnelling, which was calculated again with the walls' scattering added to the modes' widths. The values by axis within one grain include tunnelling.", "Tunnelling isn't calculated again for the mean values without four-phonon scattering and with one isotope of each element, but is held at 0.48 W/(m K).", "By the fitted force constants, the lowest optical mode at Γ is 63 cm⁻¹, with 76% of its kinetic energy on O (64% on O1 and 11% on O2) and 24% on P; and the lowest mode of the waves that double the cell, at the zone-boundary point q = (1, 0, 0), is 15 cm⁻¹, moving the atoms mostly along c, with 62% of its kinetic energy on O (22% on O3 and 21% on O2) and 38% on P. Under 40 cm⁻¹ the fit can be off by tens of cm⁻¹, and can hide a weak instability. A mode can be low because its atoms are heavy, so these shares needn't show which atom is held most loosely.", "In its harmonic spectrum, by frozen waves, a mode at Γ or on the zone's boundary is too soft, beside the calculation's noise, to be sure of its frequency or that it's real.", "The remaining notes are on the crystal's structure and ground state.", "The crystal's relaxation began in space group C2/c with 18 atoms in the primitive cell, and ended within 0.03 Å of the higher symmetry of space group Cmcm.", "Without a U, the gap in r²SCAN of a compound with moments on an open d shell can be several times too narrow."]}, "run_times": {"this_property": ["Drawing of randomly displaced supercells: 2 s on 4 vCPUs (AMD EPYC).", "r²SCAN single point, 44 runs (spin-polarised): from 34 s (108 atoms, 8 k-points) to 2.6 min (180 atoms, 9 k-points) on 16 vCPUs (AMD EPYC), summing to 43 min.", "PBEsol+U single point, 2 runs (36 atoms, 24 k-points, spin-polarised): 23 to 28 s each on 4 vCPUs (AMD EPYC).", "PBEsol+U single point (36 atoms, 90 k-points, spin-polarised): 25 s on 16 vCPUs (AMD EPYC).", "PBEsol+U search for the lowest filling of the orbitals (36 atoms, 6 k-points, spin-polarised, light settings): 18 s on 4 vCPUs (AMD EPYC).", "PBEsol+U relaxation (36 atoms, 24 k-points, spin-polarised, 12 steps): 32 s on 16 vCPUs (AMD EPYC).", "PBEsol+U single point with band energies, 2 runs (36 atoms, 90 k-points, spin-polarised): 31 s (bands at 41 k-points) and 52 s (bands at 75 k-points) on 16 vCPUs (AMD EPYC).", "PBEsol+U DFPT permittivity and Born charges with their ground state (36 atoms, 54 k-points, 128-point k-mesh for the density and further k-points of its own for the field's response, spin-polarised): 4.5 min on 32 vCPUs (AMD EPYC).", "phono3py and FourPhonon, phonon Boltzmann transport with three-phonon scattering and randomly sampled four-phonon processes, after a fit of force constants to given forces (18 atoms, 450 three-phonon q-points): 8.9 min on 16 vCPUs (AMD EPYC).", "Together these used 17 vCPU-hours."]}}